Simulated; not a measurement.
{"capacitor": "A film of polar (Pca2₁) Hf₀.₅Zr₀.₅O₂ (001), 8 cation planes thick, at the polar bulk's lattice, on Ti-ended TiN(111) and under Ti(0001)", "model": "It's a periodic stack at 0 K, which starts as one domain with abrupt, coherent interfaces, though the search may move their outermost anions. The two electrodes' slabs touch across the cell's boundary, which shorts the capacitor. The cell's area is 79.2 Å², each plane has 6 of the film's cations, and the electrodes are strained onto it. The alloy is one ordered arrangement, with the same composition in every layer, so its gap can differ from a random alloy's. Unless a change is named, the film starts stoichiometric, with each face ending in half of a plane of O, one for each outermost cation. Polarisation is counted from the cubic fluorite's, with every O kept between its two planes of cations.", "method": "Plane-wave PAW DFT in VASP 6.6.1 at 520 eV, with 2 irreducible k-points, Gaussian smearing of 0.15 eV and no spin. For each face the learned potential PET-MAD proposed structures, from a basin-hopping search of the registry and the outermost atoms' places, at one orientation of the electrode. Where it found several low ones, they were ranked by three DFT steps each, in a film of 6 cation planes whose middle was held as in the bulk. PET-MAD alone chose the two electrodes' registry on each other. The whole stack's atoms and its third cell vector were then relaxed in r²SCAN+rVV10, with PET-MAD proposing the steps. Every other method is a single point on that structure. A barrier is the distance from the Fermi level to the film's band edge, extrapolated to its outermost cations along the straight line of the electrostatic potential at its middle's atoms, whose slope is the field. In a polar (001) fluorite that line is fitted with a tail from each face, which falls to 31% a plane, so its field is the one that the middle would have without the faces' distortions. r²SCAN+rVV10's edges are those of a crystal that repeats the film's middle, on a Γ-centred mesh and without spin–orbit coupling. Each other method's edges are those, moved by its difference from r²SCAN+rVV10 in the bulk. r²SCAN+rVV10, PBEsol, LDA and RPBE, whose gaps are too small, are each self-consistent in the whole stack, as is TASK, whose gap is wider. The values with HSE06's edges keep r²SCAN+rVV10's potential and Fermi level in the stack. The polarisation is the Berry phase of the crystal that repeats the middle, and the displacement field adds the electrons' response to the film's field, by PBEsol's optical permittivity. A layer's offset is null where it lacks a fifth or more of the bulk's anions. A contact is a pair within 1.2 times the sum of its covalent radii, and isn't a bond where anions lie between two metals.", "known_errors": "These ideal interfaces miss our marks against measured ones, which are rough, oxidised and full of defects. Our 52 barriers with HSE06's edges are a mean of 0.6 eV (28%) off, counting three that we couldn't calculate as wholly wrong, and their changes between electrodes 0.47 eV (94%), with 71% of signs right. In GaN the Fermi level always came out too near the valence band, by up to 1.2 eV. In our own tests, HSE06 in the whole stack differed from its edges alone by a mean of 0.15 eV, and by up to 0.7 (25%). An electrode twice as thick moved two stacks' barriers by up to 0.07 eV (3%), and Quantum ESPRESSO matched VASP's PBEsol barriers to a mean of 0.01 eV (under 1%). The barriers' changes on switching also miss our mark. Eight are a mean of 0.7 eV (130%) from measured ones, which is worse than guessing no change. SrRuO₃'s screening length on BaTiO₃ is 2.1 and 3.4 times two measured ones. An electrode twice as thick moved two stacks' changes by 0.05 eV (14 and 10%). The four built-in voltages that we checked against measurements were a mean of 1.3 V (about 190%) off, and two had the wrong sign. These energies have no measured values to be checked against. Faces of nearly the same energy can have very different barriers, and the search can miss a lower one. Between HfO₂, Hf₀.₅Zr₀.₅O₂ and ZrO₂ on one electrode, beyond the usual shift between those films, 30% of the barriers differed by over 0.25 eV (14% of their mean), and the worst by 2.5 eV, which can reverse the change on switching. So such a difference may come from the face that was found, and not from the film or electrode.", "numerical_checks": {"polarised_upwards": "The relaxation took 22 DFT points, and left a largest force of 0.025 eV/Å. With the faces' tails fitted, r²SCAN+rVV10's voltage across the film, as the top's barrier less the bottom's, is -0.46 V, where a plain line gives -0.24. A single point with spin ended with moments of up to 0.58 µB, on Ti, and an energy 0.108 eV a cell lower. A finer k-mesh moves PBEsol's barriers by up to 0.012 eV (0.3% of its gap), and the voltage across the film from -0.403 to -0.389 V (by 4%). Spin moves r²SCAN+rVV10's barriers by up to 0.050 eV (1.1% of its gap), and the voltage across the film from -0.465 to -0.405 V (by 13%).", "polarised_downwards": "The relaxation took 14 DFT points, and left a largest force of 0.019 eV/Å. With the faces' tails fitted, r²SCAN+rVV10's voltage across the film, as the top's barrier less the bottom's, is 0.56 V, where a plain line gives 0.35. A single point with spin ended with moments of up to 0.48 µB, on Ti, and an energy 0.073 eV a cell lower. A finer k-mesh moves PBEsol's barriers by up to 0.019 eV (0.5% of its gap), and the voltage across the film from 0.545 to 0.525 V (by 4%). Spin moves r²SCAN+rVV10's barriers by up to 0.010 eV (0.2% of its gap), and the voltage across the film from 0.559 to 0.570 V (by 2%)."}, "the_film's_bulk": {"lattice": "stress-free", "atoms_in_its_cell": 12, "that_cell's_r²SCAN+rVV10_edges_A": [5.245, 5.035, 5.057], "angles_deg": [90.0, 90.0, 90.0], "gaps_eV": {"r²SCAN+rVV10": 4.59, "PBEsol": 4.03, "LDA": 3.97, "RPBE": 4.14, "TASK": 5.33, "HSE06": 5.75}, "the_polar_phase's_r²SCAN+rVV10_polarisation_across_the_film_uC_per_cm2": 54.7, "its_PBEsol_optical_permittivity": 5.22}, "the_bottom_electrode": {"crystal": "rock-salt TiN", "face": "Ti-ended TiN(111)", "r²SCAN+rVV10_bulk_a_b_c_A": [4.222, 4.222, 4.222], "principal_strains_to_fit_the_film_percent": [1.4, 1.2], "atomic_planes": 7, "atoms_in_its_first_plane": {"Ti": 10}}, "the_top_electrode": {"crystal": "hcp Ti", "face": "Ti(0001)", "r²SCAN+rVV10_bulk_a_b_c_A": [2.927, 2.927, 4.626], "principal_strains_to_fit_the_film_percent": [3.5, 3.2], "atomic_planes": 6, "atoms_in_its_first_plane": {"Ti": 10}}, "on_switching": {"about": "Each polarity has its own lowest interfaces, so these include any change in their bonding or registry, which a real electrode may not follow. The effective screening length is ε₀ times the barrier's change over the displacement field's, and is negative where that bonding outweighs the imperfect screening.", "the_bottom_electrode": {"electron_barrier_with_the_polarisation_pointing_away_less_towards_it_eV": {"r²SCAN+rVV10": 0.53, "PBEsol": 0.49, "LDA": 0.44, "RPBE": 0.49, "TASK": 0.63, "the_methods_agree_in_sign": "yes", "PBEsol_on_a_finer_k-mesh": 0.46, "r²SCAN+rVV10_with_spin": 0.49}, "r²SCAN+rVV10_effective_screening_length_A": 0.048}, "the_top_electrode": {"electron_barrier_with_the_polarisation_pointing_away_less_towards_it_eV": {"r²SCAN+rVV10": 0.5, "PBEsol": 0.46, "LDA": 0.44, "RPBE": 0.47, "TASK": 0.55, "the_methods_agree_in_sign": "yes", "PBEsol_on_a_finer_k-mesh": 0.46, "r²SCAN+rVV10_with_spin": 0.49}, "r²SCAN+rVV10_effective_screening_length_A": 0.045}, "built-in_voltage_as_the_top's_electron_barrier_less_the_bottom's_interpolated_to_no_displacement_field_V": {"r²SCAN+rVV10": 0.05, "PBEsol": 0.08, "LDA": 0.07, "RPBE": 0.07, "TASK": 0.05, "the_methods_agree_in_sign": "too close to tell"}, "mean_of_the_two_electron_barriers_upwards_less_downwards_eV": {"r²SCAN+rVV10": 0.02, "PBEsol": 0.01, "LDA": 0.0, "RPBE": 0.01, "TASK": 0.04, "the_methods_agree_in_sign": "too close to tell"}, "energy_polarised_upwards_less_downwards_J_per_m2": {"r²SCAN+rVV10": -0.06, "PBEsol": -0.05, "LDA": -0.04, "RPBE": -0.06, "the_methods_agree_in_sign": "yes", "PBEsol_on_a_finer_k-mesh": -0.03, "r²SCAN+rVV10_with_spin": -0.06}, "r²SCAN+rVV10_voltage_on_the_top_electrode_that_would_make_both_equally_stable_to_first_order_V": 0.06}, "polarised_upwards": {"outcome": "It stays polar, with 92% of the bulk's polarisation across its middle.", "between_the_outermost_cation_planes_A": 17.45, "barriers_at_the_bottom_and_top_eV": {"HSE06's edges on r²SCAN+rVV10's line-up": {"for_electrons": [1.33, 0.87], "for_holes": [4.4, 4.87]}, "r²SCAN+rVV10": {"for_electrons": [0.91, 0.45], "for_holes": [3.67, 4.13]}, "PBEsol": {"for_electrons": [0.77, 0.37], "for_holes": [3.24, 3.64]}, "LDA": {"for_electrons": [0.73, 0.35], "for_holes": [3.23, 3.61]}, "RPBE": {"for_electrons": [0.8, 0.39], "for_holes": [3.32, 3.74]}, "TASK": {"for_electrons": [1.13, 0.58], "for_holes": [4.18, 4.73]}, "PBEsol_on_a_finer_k-mesh": {"for_electrons": [0.76, 0.37], "for_holes": [3.25, 3.64]}, "r²SCAN+rVV10_with_spin": {"for_electrons": [0.86, 0.46], "for_holes": [3.72, 4.12]}}, "upward_field_in_the_film_MV_per_cm": {"r²SCAN+rVV10": -2.7, "PBEsol": -2.3, "LDA": -2.2, "RPBE": -2.4, "TASK": -3.1}, "r²SCAN+rVV10_in_the_middle": {"upward_polarisation_of_its_structure_at_no_field_uC_per_cm2": 50.6, "upward_displacement_field_uC_per_cm2": 49.3, "strain_across_the_film_percent": 0.2}, "r²SCAN+rVV10_cation_planes_from_the_bottom": {"height_A": [0.0, 2.49, 5.03, 7.56, 10.09, 12.63, 15.14, 17.45], "cations'_offset_above_their_layer's_anions_A": [null, 0.26, 0.27, 0.27, 0.27, 0.26, 0.18, null], "that_offset_in_the_bulk_A": [0.29, 0.29, 0.29, 0.29, 0.29, 0.29, 0.29, 0.29], "states_at_the_Fermi_level_per_eV_and_cation": [0.2, 0.012, 0.0017, 0.00024, 0.00074, 0.0079, 0.037, 0.21], "nearest_phase_of_each_pair_of_neighbouring_layers": ["polar upwards", "polar upwards", "polar upwards", "polar upwards", "polar upwards", "polar upwards", "polar upwards, but distorted"], "cations'_mean_Bader_charge_e": [2.19, 2.67, 2.67, 2.67, 2.67, 2.63, 2.54, 1.95]}, "r²SCAN+rVV10_interfaces": {"bottom": {"outermost_cations_to_the_electrode's_first_plane_A": 2.77, "that_plane's_buckling_A": 0.16, "outermost_non-metals'_heights_beyond_those_cations_A": {"O": [1.39, 1.43, 1.48, 1.52, 1.66, 1.66]}, "contacts_from_the_film_to_the_electrode": [{"pair": "O–Ti", "per_nm2": 22.7, "shortest_and_mean_A": [2.07, 2.16]}, {"pair": "Zr–Ti", "per_nm2": 12.6, "shortest_and_mean_A": [2.9, 3.41]}, {"pair": "Hf–Ti", "per_nm2": 13.9, "shortest_and_mean_A": [2.93, 3.46]}], "Bader_charge_of_the_electrode's_nearer_half_e_per_nm2": 6.07, "outermost_non-metals'_mean_Bader_charges_e": {"O": -1.4}, "search": "PET-MAD relaxed 192 structures, and DFT tried 4. In J/m² over the chosen one they had 0.05, 0.00, 0.08, 0.08 in r²SCAN+rVV10, roughly, and -0.01, 0.00, 0.02, 0.09 on PET-MAD."}, "top": {"outermost_cations_to_the_electrode's_first_plane_A": 2.59, "that_plane's_buckling_A": 0.34, "outermost_non-metals'_heights_beyond_those_cations_A": {"O": [1.21, 1.22, 1.25, 1.26, 1.46, 1.58]}, "contacts_from_the_film_to_the_electrode": [{"pair": "O–Ti", "per_nm2": 22.7, "shortest_and_mean_A": [2.04, 2.17]}, {"pair": "Hf–Ti", "per_nm2": 12.6, "shortest_and_mean_A": [2.89, 3.22]}, {"pair": "Zr–Ti", "per_nm2": 15.1, "shortest_and_mean_A": [2.93, 3.4]}], "the_film_is_reconstructed_here": "Its atoms under the outermost cations lie up to 0.9 Å from the bulk's sites.", "Bader_charge_of_the_electrode's_nearer_half_e_per_nm2": 5.76, "outermost_non-metals'_mean_Bader_charges_e": {"O": -1.4}, "search": "PET-MAD relaxed 192 structures, and DFT tried 4. In J/m² over the chosen one they had 0.01, 0.00, 0.02, 0.22 in r²SCAN+rVV10, roughly, and -0.01, 0.00, 0.03, 0.39 on PET-MAD."}}, "r²SCAN+rVV10_structure": {"formula": "O96Hf24Zr24Ti100N30", "cell_A": [[5.245, 0.0, 0.0], [0.005, 15.105, 0.0], [2.668, -6.536, 43.526]], "only_these_atoms_are_printed": "those from 0.7 Å inside the outermost cations' planes to 3.7 Å outside", "atoms_x_y_z_A": "Ti 3.39 11.95 -2.86; Ti 0.79 10.44 -2.84; Ti 0.71 13.49 -2.82; Ti 3.25 14.97 -2.77; Ti 0.76 4.44 -2.77; Ti 3.40 2.84 -2.76; Ti 0.67 1.40 -2.75; Ti 3.30 8.96 -2.73; Ti 3.36 5.91 -2.72; Ti 0.75 7.43 -2.70; O 4.30 10.53 -1.66; O 1.68 11.99 -1.66; O 4.23 1.25 -1.52; O 1.44 14.91 -1.48; O 4.10 13.51 -1.43; O 1.43 9.04 -1.39; Hf 5.08 15.01 -0.06; Zr 2.52 7.52 -0.03; Zr 2.53 2.47 -0.02; Hf 5.16 4.95 0.00; Hf 5.20 9.89 0.05; Zr 2.58 12.56 0.07; Zr 2.24 10.07 17.31; Hf 5.17 2.28 17.43; Hf 5.17 12.63 17.45; Zr 2.63 14.97 17.46; Hf 5.12 7.26 17.47; Zr 2.56 5.04 17.57; O 0.78 5.64 18.66; O 3.43 13.02 18.67; O 0.95 11.27 18.70; O 3.46 6.90 18.71; O 0.79 8.49 18.91; O 3.36 9.92 19.03; Ti 1.77 12.97 19.91; Ti 4.38 14.47 19.92; Ti 4.31 5.40 19.94; Ti 1.49 1.01 19.97; Ti 1.73 6.95 20.00; Ti 4.31 11.43 20.02; Ti 1.53 3.94 20.08; Ti 4.10 2.38 20.12; Ti 4.28 8.47 20.18; Ti 1.64 9.94 20.24"}}, "polarised_downwards": {"outcome": "It stays polar, with 90% of the bulk's polarisation across its middle, though at a face it became distorted.", "between_the_outermost_cation_planes_A": 17.45, "barriers_at_the_bottom_and_top_eV": {"HSE06's edges on r²SCAN+rVV10's line-up": {"for_electrons": [0.81, 1.36], "for_holes": [4.93, 4.37]}, "r²SCAN+rVV10": {"for_electrons": [0.38, 0.94], "for_holes": [4.19, 3.63]}, "PBEsol": {"for_electrons": [0.28, 0.83], "for_holes": [3.73, 3.18]}, "LDA": {"for_electrons": [0.29, 0.79], "for_holes": [3.66, 3.17]}, "RPBE": {"for_electrons": [0.31, 0.85], "for_holes": [3.81, 3.27]}, "TASK": {"for_electrons": [0.5, 1.13], "for_holes": [4.81, 4.18]}, "PBEsol_on_a_finer_k-mesh": {"for_electrons": [0.3, 0.83], "for_holes": [3.71, 3.18]}, "r²SCAN+rVV10_with_spin": {"for_electrons": [0.37, 0.94], "for_holes": [4.2, 3.63]}}, "upward_field_in_the_film_MV_per_cm": {"r²SCAN+rVV10": 3.2, "PBEsol": 3.1, "LDA": 2.9, "RPBE": 3.1, "TASK": 3.6}, "r²SCAN+rVV10_in_the_middle": {"upward_polarisation_of_its_structure_at_no_field_uC_per_cm2": -49.4, "upward_displacement_field_uC_per_cm2": -48.0, "strain_across_the_film_percent": 0.2}, "r²SCAN+rVV10_cation_planes_from_the_bottom": {"height_A": [0.0, 2.31, 4.82, 7.36, 9.89, 12.42, 14.96, 17.45], "cations'_offset_above_their_layer's_anions_A": [null, -0.18, -0.26, -0.26, -0.26, -0.26, -0.25, null], "that_offset_in_the_bulk_A": [-0.29, -0.29, -0.29, -0.29, -0.29, -0.29, -0.29, -0.29], "states_at_the_Fermi_level_per_eV_and_cation": [0.34, 0.063, 0.015, 0.0012, 0.00029, 0.0012, 0.01, 0.13], "nearest_phase_of_each_pair_of_neighbouring_layers": ["distorted", "polar downwards", "polar downwards", "polar downwards", "polar downwards", "polar downwards", "polar downwards"], "cations'_mean_Bader_charge_e": [1.96, 2.54, 2.64, 2.67, 2.67, 2.67, 2.67, 2.17]}, "r²SCAN+rVV10_interfaces": {"bottom": {"outermost_cations_to_the_electrode's_first_plane_A": 2.63, "that_plane's_buckling_A": 0.2, "outermost_non-metals'_heights_beyond_those_cations_A": {"O": [1.26, 1.26, 1.28, 1.28, 1.44, 1.54]}, "contacts_from_the_film_to_the_electrode": [{"pair": "O–Ti", "per_nm2": 22.7, "shortest_and_mean_A": [2.09, 2.18]}, {"pair": "Hf–Ti", "per_nm2": 12.6, "shortest_and_mean_A": [2.87, 3.27]}, {"pair": "Zr–Ti", "per_nm2": 13.9, "shortest_and_mean_A": [2.88, 3.37]}], "the_film_is_reconstructed_here": "Its atoms under the outermost cations lie up to 0.9 Å from the bulk's sites.", "Bader_charge_of_the_electrode's_nearer_half_e_per_nm2": 5.84, "outermost_non-metals'_mean_Bader_charges_e": {"O": -1.41}, "search": "PET-MAD relaxed 192 structures, and DFT tried 4. In J/m² over the chosen one they had 0.00, 0.08, 0.08, 0.11 in r²SCAN+rVV10, roughly, and 0.00, 0.01, 0.04, 0.08 on PET-MAD."}, "top": {"outermost_cations_to_the_electrode's_first_plane_A": 2.74, "that_plane's_buckling_A": 0.36, "outermost_non-metals'_heights_beyond_those_cations_A": {"O": [1.38, 1.39, 1.48, 1.5, 1.71, 1.71]}, "contacts_from_the_film_to_the_electrode": [{"pair": "O–Ti", "per_nm2": 22.7, "shortest_and_mean_A": [2.07, 2.14]}, {"pair": "Hf–Ti", "per_nm2": 12.6, "shortest_and_mean_A": [2.93, 3.4]}, {"pair": "Zr–Ti", "per_nm2": 12.6, "shortest_and_mean_A": [2.94, 3.34]}], "Bader_charge_of_the_electrode's_nearer_half_e_per_nm2": 6.13, "outermost_non-metals'_mean_Bader_charges_e": {"O": -1.4}, "search": "PET-MAD relaxed 192 structures, and DFT tried 4. In J/m² over the chosen one they had 0.02, 0.00, 0.00, 0.00 in r²SCAN+rVV10, roughly, and -0.06, -0.03, -0.01, 0.00 on PET-MAD."}}, "r²SCAN+rVV10_structure": {"formula": "O96Hf24Zr24Ti100N30", "cell_A": [[5.245, 0.0, 0.0], [0.005, 15.105, 0.0], [-0.044, 5.111, 43.521]], "only_these_atoms_are_printed": "those from 0.7 Å inside the outermost cations' planes to 3.7 Å outside", "atoms_x_y_z_A": "N 2.91 7.42 -3.69; N 0.25 8.95 -3.69; Ti 3.79 15.02 -2.73; Ti 1.12 1.41 -2.70; Ti 1.14 13.50 -2.66; Ti 1.16 7.45 -2.66; Ti 3.70 2.93 -2.66; Ti 3.80 5.87 -2.64; Ti 1.08 4.46 -2.59; Ti 3.65 11.97 -2.58; Ti 3.75 8.92 -2.57; Ti 1.11 10.46 -2.53; O 2.02 15.02 -1.54; O 4.61 1.42 -1.44; O 4.50 13.69 -1.28; O 1.92 3.00 -1.28; O 1.95 12.00 -1.26; O 4.58 4.25 -1.26; Zr 2.79 4.90 -0.13; Hf 0.23 12.34 -0.03; Zr 2.78 10.00 -0.03; Hf 0.25 2.66 -0.01; Hf 0.14 7.63 0.02; Zr 3.12 14.92 0.18; Hf 0.15 10.06 17.40; Hf 0.18 15.06 17.42; Hf 0.19 5.07 17.44; Zr 2.80 7.39 17.46; Zr 2.82 2.50 17.46; Zr 2.94 12.52 17.54; O 3.98 11.03 18.84; O 1.27 6.56 18.84; O 3.82 13.96 18.93; O 1.36 12.46 18.95; O 3.70 8.15 19.16; O 1.05 9.52 19.16; Ti 2.05 4.99 20.03; Ti 4.69 6.57 20.08; Ti 4.82 12.57 20.10; Ti 4.57 3.45 20.16; Ti 4.58 0.42 20.19; Ti 2.09 10.98 20.20; Ti 1.94 1.96 20.21; Ti 2.09 14.01 20.22; Ti 2.00 8.04 20.35; Ti 4.62 9.57 20.39"}}, "run_times": ["r²SCAN+rVV10 relaxation of the film's bulk crystal in VASP (12 atoms): 974 s on 32 vCPUs (AMD EPYC).", "r²SCAN+rVV10, PBEsol, LDA, RPBE, TASK band edges of the film's bulk crystal in VASP (12 atoms): 110 s on 32 vCPUs (AMD EPYC).", "HSE06 band edges of the film's bulk crystal in VASP (12 atoms): 2,856 s on 32 vCPUs (AMD EPYC).", "r²SCAN+rVV10 Berry phases and PBEsol optical permittivity of the film's bulk crystal in VASP (12 atoms): 1,084 s on 32 vCPUs (AMD EPYC).", "r²SCAN+rVV10 relaxation of an electrode's bulk crystal in VASP, 2 runs (2 to 8 atoms): 327 to 752 s each on 16 vCPUs (AMD EPYC).", "search for an interface's structure with the learned potential PET-MAD, 4 runs (132 to 142 atoms): 778 to 1,009 s each on 32 vCPUs (AMD EPYC).", "first relaxation of a capacitor with the learned potential PET-MAD, 16 runs (168 to 274 atoms): 14 to 47 s each on 8 vCPUs (AMD EPYC, Intel Xeon).", "r²SCAN+rVV10 relaxation of a capacitor in VASP, with steps from PET-MAD, 21 runs (168 to 274 atoms): 3,230 to 19,986 s each on 32 vCPUs (AMD EPYC, Intel Xeon).", "search for the contact between two electrodes with the learned potential PET-MAD (130 atoms): 61 s on 32 vCPUs (Intel Xeon).", "r²SCAN+rVV10 single point of a capacitor in VASP, with Bader charges by critic2, 2 runs (274 atoms): 5,913 to 7,985 s each on 32 vCPUs (AMD EPYC).", "PBEsol, LDA, RPBE single points of a capacitor in VASP, 2 runs (274 atoms): 9,374 to 11,045 s each on 32 vCPUs (AMD EPYC).", "PBEsol single point of a capacitor in VASP, 2 runs (274 atoms): 6,316 to 7,543 s each on 32 vCPUs (AMD EPYC, Intel Xeon).", "r²SCAN+rVV10 single point of a capacitor with spin in VASP, 2 runs (274 atoms): 15,870 to 26,818 s each on 32 vCPUs (Intel Xeon).", "TASK single point of a capacitor in VASP, 2 runs (274 atoms): 6,101 to 6,121 s each on 32 vCPUs (AMD EPYC).", "r²SCAN+rVV10 band edges and Berry phase of a crystal that repeats the film's middle in VASP, 2 runs (12 atoms): 106 to 155 s each on 32 vCPUs (AMD EPYC)."]}